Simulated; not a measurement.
{"formula": "KFeF3", "space_group": "Cmmm", "property": "phonon spectrum", "method": {"name": "harmonic phonons by finite displacements in r²SCAN+U", "program": "Our DFT code for the forces and phonopy 4.13 for the dynamical matrices, with our own scripts for the force constants, their interpolation and the sums", "known_error": "In our tests of r²SCAN, 11 of 136 crystals with a measured structure had an imaginary mode, and in 7 crystals whose lowest mode was at 20i to 73i cm⁻¹, VASP's lay within 9 cm⁻¹ of it. Those tests had phonopy's usual interpolation, and not this one, which hasn't been tested against measurement. It's least sure for the softest sound waves, which it can make too stiff or too soft, above all in layers, chains or molecules."}, "notes": ["The force constants are from frozen waves at 8 distinct wavevectors, on a superlattice that is at least 11 Å across.", "The LO–TO splitting is from Born charges and ε∞ found by perturbation theory in our DFT code with PBEsol+U, on the crystal as relaxed in PBEsol+U, with a U of 3.5 eV on Fe, so the longitudinal modes and the highest frequency are less sure than the rest.", "The optical frequencies at Γ are without the shift of the longitudinal modes.", "The zone's boundary is listed only where a wave doubles the cell.", "A negative frequency is an imaginary one.", "Wavevectors q are in the reciprocal axes of the conventional cell.", "The remaining notes are on the crystal's structure and ground state.", "In our tests on five chlorides and bromides, the gap in r²SCAN with a U was up to 1.5 eV too narrow. We have tested no fluoride, whose gap may be several eV too narrow.", "r²SCAN+U can choose the wrong magnetic order, or give one to a crystal that really has none.", "With a U, an order of the d orbitals can distort a crystal far more than it really does."], "caution": "Some of these results are doubtful; see the notes after them.", "structure": {"cell": {"a": 5.673, "b": 5.9, "c": 4.172}, "sites": [["K", "2a", 0, 0, 0], ["Fe", "2c", 0.5, 0, 0.5], ["F", "2b", 0.5, 0, 0], ["F", "4f", 0.25, 0.25, 0.5]], "relaxed_in": "r²SCAN+U (U = 2.5 eV on Fe)", "starting_structure": "a measured one from the Crystallography Open Database"}, "values": {"has_imaginary_modes": true, "most_imaginary_frequency_cm-1": -597, "most_imaginary_at": "q = (1, 0, 1/2)", "highest_frequency_cm-1": 538, "optical_frequencies_at_gamma_cm-1": [103, 115, 116, 136, 140, 150, 198, 209, 210, 420, 434, 459], "highest_longitudinal_frequency_at_gamma_cm-1": 538, "frequencies_at_zone_boundary_cm-1": {"q = (1, 0, 1/2)": [-597, -38, -29, 38, 111, 116, 124, 192, 217, 237, 265, 266, 284, 349, 536], "q = (1, 0, 0)": [-540, -22, 98, 101, 116, 130, 144, 147, 158, 172, 251, 286, 300, 416, 517], "q = (1/2, 1/2, 1/2)": [22, 94, 108, 115, 132, 144, 162, 163, 167, 222, 236, 286, 293, 443, 482], "q = (0, 0, 1/2)": [83, 87, 90, 92, 143, 147, 148, 157, 158, 176, 201, 318, 433, 451, 457], "q = (1/2, 1/2, 0)": [89, 92, 94, 97, 113, 138, 144, 161, 184, 193, 194, 322, 418, 427, 444]}, "dispersion_cm-1": {"(ζ, 0, 0)": {"ζ = 0": [0, 0, 0, 103, 116, 136, 140, 147, 150, 209, 210, 255, 420, 459, 518], "ζ = 1/4*": [34, 42, 84, 109, 114, 136, 144, 149, 159, 205, 218, 261, 421, 426, 520], "ζ = 1/2*": [-110, 72, 105, 108, 119, 126, 148, 154, 190, 193, 235, 273, 284, 420, 522], "ζ = 3/4*": [-418, 62, 95, 101, 110, 122, 147, 162, 167, 169, 233, 283, 285, 418, 518], "ζ = 1": [-540, -22, 98, 101, 116, 130, 144, 147, 158, 172, 251, 286, 300, 416, 517]}, "(0, ζ, 0)": {"ζ = 0": [0, 0, 0, 115, 116, 134, 140, 143, 150, 198, 210, 261, 420, 434, 538], "ζ = 1/4*": [31, 44, 80, 111, 114, 140, 147, 148, 149, 206, 208, 267, 400, 420, 538], "ζ = 1/2*": [-124, 78, 97, 108, 109, 140, 148, 152, 187, 194, 229, 249, 281, 420, 532], "ζ = 3/4*": [-425, 54, 97, 105, 116, 117, 133, 157, 172, 173, 233, 271, 294, 418, 522], "ζ = 1": [-540, -22, 98, 101, 116, 130, 144, 147, 158, 172, 251, 286, 300, 416, 517]}, "(0, 0, ζ)": {"ζ = 0": [0, 0, 0, 103, 115, 136, 140, 147, 150, 198, 209, 256, 434, 459, 501], "ζ = 1/8*": [29, 31, 59, 103, 114, 137, 141, 151, 154, 194, 209, 260, 436, 460, 497], "ζ = 1/4*": [50, 56, 101, 106, 111, 140, 141, 154, 168, 183, 207, 276, 438, 461, 483], "ζ = 3/8*": [69, 74, 96, 104, 136, 142, 143, 157, 168, 176, 203, 303, 435, 459, 463], "ζ = 1/2": [83, 87, 90, 92, 143, 147, 148, 157, 158, 176, 201, 318, 433, 451, 457]}}, "density_of_states": {"bin_width_cm-1": 40, "percent_of_modes": [1, 6, 23, 15, 14, 10, 6, 6, 1, 3, 4, 1, 3, 3], "percent_imaginary": 3.5}, "mean_frequency_cm-1": null, "zero_point_energy_meV_per_atom": null, "vibrational_entropy_J_per_K_mol_atoms": null, "isochoric_heat_capacity_J_per_K_mol_atoms": null}, "ground_state": {"method": "r²SCAN+U", "program": "our DFT code", "energy_above_hull_meV_per_atom": 0, "magnetic_order": "antiferromagnetic"}, "notes_on_the_results": {"notes": ["For the interpolation, each force constant, apart from the dipoles' part, which is summed by Ewald's method, is shared among its pair's periodic images, with weights that fall as the seventh power of their distance, and the shares are then adjusted to meet Born and Huang's conditions of rotational invariance and zero stress. That leaves the modes at the superlattice's own wavevectors as they were calculated.", "There are imaginary modes at 4 of the 8 wavevectors that were calculated. The lowest calculated mode is 597i cm⁻¹ at q = (1, 0, 1/2). It has 100% of its kinetic energy on F. F moves furthest. So the crystal, as calculated, would distort at 0 K.", "The sums over the modes don't count as values, since they need every mode to be real. With every imaginary mode, which is 3.5% of all, taken as a real one of the same size, the sums over the zone give a mean frequency of 208 cm⁻¹, a zero-point energy of 38.7 meV per atom, and at 298 K an entropy of 30.9 and a heat capacity of 22.5 J/(K·mol of atoms).", "In a magnet with a gap, an imaginary mode of over half the spectrum's highest frequency may mean that the electrons' calculated state is itself unstable, or nearly so, to another order of charges or orbitals. Its size may then be far off, and it needn't show that the real crystal distorts.", "The forces are those of its calculated antiferromagnetic order at 0 K.", "Its d or f orbitals are ordered, and how its modes split depends on which of their states the search found.", "The dispersion's lines are in the reciprocal axes of the conventional cell, and run from Γ up to the wave that doubles the primitive cell. A point with * is interpolated, which is least sure for the lowest branches, and can make a real mode imaginary, or an imaginary one real. At ζ = 0 the longitudinal modes have their shift for that direction.", "The remaining notes are on the crystal's structure and ground state.", "The crystal's relaxation began in space group Pm-3m with 5 atoms in the primitive cell, and didn't keep that symmetry."]}, "run_times": {"this_property": ["Our DFT code, r²SCAN+U single point (10 atoms, 128 k-points, spin-polarised): 18 s on 4 vCPUs (AMD EPYC).", "Our DFT code, r²SCAN+U single point, 41 runs (spin-polarised): from 10 s (10 atoms, 128 k-points) to 67 s (20 atoms, 64 k-points) on 16 vCPUs (AMD EPYC), summing to 21 min.", "Our DFT code, PBEsol+U single point, 4 runs (10 atoms, spin-polarised): from 6 s (48 k-points, light settings) to 7 s (4×4×4 k-mesh) on 4 vCPUs (AMD EPYC), summing to 26 s.", "Our DFT code, PBEsol+U search for the lowest filling of the orbitals, 2 runs (10 atoms, 16 k-points, spin-polarised, light settings): 3 to 9 s each on 4 vCPUs (AMD EPYC).", "Our DFT code, PBEsol+U relaxation (10 atoms, 4×4×4 k-mesh, spin-polarised, 5 steps): 14 s on 4 vCPUs (AMD EPYC).", "Our DFT code, PBEsol+U relaxation (10 atoms, 300 k-points, spin-polarised, 2 steps): 8 s on 16 vCPUs (AMD EPYC).", "Our DFT code, PBEsol+U single point with band energies, 2 runs (10 atoms, 300 k-points, spin-polarised): 12 s (bands at 8 k-points) and 18 s (bands at 72 k-points) on 4 vCPUs (AMD EPYC).", "Our DFT code, PBEsol+U DFPT permittivity and Born charges with their ground state (10 atoms, 5×5×5 k-mesh, further k-points of its own for the field's response, spin-polarised): 31 s on 16 vCPUs (AMD EPYC).", "phonopy, phonon spectrum and thermal properties from given force constants (5 atoms): 2 s on 4 vCPUs (Intel Xeon).", "phonopy, phonon spectrum and thermal properties from given force constants (5 atoms): 4 s on 1 vCPU (Intel Xeon).", "phonopy, phonon density of states from given force constants (5 atoms): 1 s on 1 vCPU (Intel Xeon).", "phonopy, phonon dispersion from given force constants (5 atoms): 1 s on 1 vCPU (Intel Xeon).", "Together these used 5.9 vCPU-hours."]}}